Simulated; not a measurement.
{"formula": "La2InGaO6", "space_group": "P2_1/c", "property": "lattice thermal conductivity", "of": {"temperature_K": 600}, "method": {"name": "the phonons' Boltzmann equation with three-phonon, four-phonon and isotope scattering, and wave-like tunnelling between branches, on forces from r²SCAN", "program": "The DFT code, phono3py 4.13 and FourPhonon 1.3, with our own scripts for the force constants", "known_error": "In our test of r²SCAN near 300 K on 7 crystals with such strongly damped phonons, it was typically a factor of 1.4 from the measured value, and mostly too low."}, "notes": ["In and Ga are ordered here on sites with like surroundings, over which a real sample may mix them at random. The conductivity is the ordered model's. Scattering by disorder is left out, so the disordered alloy's may be several times lower, above all where it mixes unlike masses.", "The conductivity is a mean over directions, for the perfect lattice as it is at 0 K, whether or not that survives to this temperature.", "The force constants were fitted to the forces in 70 randomly displaced supercells, with Born charges found by perturbation theory with r²SCAN.", "The strongest bonds set the cubic forces' share, which says little of a loosely held atom.", "The carriers' medians are weighted by the heat that each mode carries, and that of the free path needn't be the product of the other two. These medians follow whichever modes still carry the heat, so more scattering can raise them.", "Branches are counted from the lowest at each wavevector.", "The phonons' mesh has 405 wavevectors, and a listed mode's share of the heat is that of all its equivalent wavevectors together. The modes nearest Γ also stand for the longer waves that the mesh misses, so their shares, and those of the lowest frequencies, depend on the mesh.", "Tunnelling between branches is in the conductivity, and is left out of the shares of the heat and of the medians.", "Wavevectors q are in the reciprocal axes of the conventional cell.", "The remaining notes are on the crystal's structure and ground state.", "The gap in r²SCAN is typically 20 to 30% too narrow, by our tests."], "caution": "Some of these results are doubtful; see the notes after them.", "values": {"conductivity_W_per_m_K": 2.4, "conductivity_by_axis_W_per_m_K": {"a": 2.5, "b": 2.1, "c": 2.5}, "isotopically_pure_conductivity_W_per_m_K": 2.4, "conductivity_in_100_nm_grains_W_per_m_K": 2.0, "conductivity_by_axis_within_one_100_nm_grain_W_per_m_K": {"a": 2.1, "b": 1.9, "c": 2.1}, "frequency_below_which_heat_is_carried_in_100_nm_grains_cm-1": {"50%": 63, "90%": 295}, "percent_of_heat_by_the_lowest_three_branches_in_100_nm_grains": 63, "lattice_thermal_diffusivity_mm2_per_s": 0.79, "isochoric_heat_capacity_MJ_per_m3_K": 3.03, "heat_carriers": {"median_free_path_nm": 16, "median_speed_km_per_s": 2.8, "median_lifetime_ps": 5.9, "percent_of_heat_capacity_that_carries_half_the_heat": 0.44}, "frequency_below_which_heat_is_carried_cm-1": {"50%": 57, "90%": 228}, "percent_of_heat_by_frequency_cm-1": {"0 to 50": 45, "50 to 100": 30, "100 to 150": 6, "150 to 200": 7, "200 to 250": 2, "250 to 300": 1, "300 to 350": 1, "350 to 400": 1, "400 to 450": 1, "over 450": 4}, "percent_of_heat_by_branch": {"1": 20, "2": 25, "3": 25, "4": 2, "5": 2, "6": 1, "7 to 60": 24}, "modes_that_carry_the_most_heat": [{"branch": 3, "at": "q = (1/9, 0, 0)", "equivalent_wavevectors": 2, "frequency_cm-1": 49, "speed_km_per_s": 5.8, "lifetime_ps": 13, "percent_of_heat": 4.1}, {"branch": 3, "at": "q = (1/9, 0, −1/5)", "equivalent_wavevectors": 2, "frequency_cm-1": 47, "speed_km_per_s": 6.0, "lifetime_ps": 13, "percent_of_heat": 3.9}, {"branch": 3, "at": "q = (0, 1/9, 1/5)", "equivalent_wavevectors": 4, "frequency_cm-1": 63, "speed_km_per_s": 5.5, "lifetime_ps": 6.7, "percent_of_heat": 3.0}, {"branch": 3, "at": "q = (1/9, 1/9, 0)", "equivalent_wavevectors": 4, "frequency_cm-1": 63, "speed_km_per_s": 5.6, "lifetime_ps": 6.1, "percent_of_heat": 2.8}, {"branch": 3, "at": "q = (1/9, 1/9, −1/5)", "equivalent_wavevectors": 4, "frequency_cm-1": 58, "speed_km_per_s": 5.6, "lifetime_ps": 6.3, "percent_of_heat": 2.8}, {"branch": 3, "at": "q = (0, 1/9, 0)", "equivalent_wavevectors": 2, "frequency_cm-1": 36, "speed_km_per_s": 5.2, "lifetime_ps": 13, "percent_of_heat": 2.6}, {"branch": 3, "at": "q = (0, 0, 1/5)", "equivalent_wavevectors": 2, "frequency_cm-1": 49, "speed_km_per_s": 5.7, "lifetime_ps": 8.5, "percent_of_heat": 2.5}, {"branch": 2, "at": "q = (0, 1/9, 0)", "equivalent_wavevectors": 2, "frequency_cm-1": 23, "speed_km_per_s": 3.5, "lifetime_ps": 26, "percent_of_heat": 2.4}], "heat_capacity_weighted_anharmonic_linewidth_percent_of_frequency": 7.0, "cubic_forces_at_classical_thermal_displacements_percent_of_harmonic": 22, "four_phonon_percent_of_heat_carrying_phonons_scattering": 11, "tunnelling_percent_of_conductivity": 29}, "structure": {"cell": {"a": 5.632, "b": 5.736, "c": 9.779, "beta": 124.8}, "sites": [["La", "4e", 0.2616, 0.0436, 0.7503], ["In", "2a", 0, 0, 0], ["Ga", "2d", 0.5, 0, 0.5], ["O", "4e", 0.1682, 0.0275, 0.2604], ["O", "4e", 0.2652, 0.6973, 0.048], ["O", "4e", 0.3551, 0.216, 0.051]], "relaxed_in": "r²SCAN", "starting_structure": "a calculated one from the Alexandria database"}, "ground_state": {"method": "r²SCAN", "program": "dft", "energy_above_hull_meV_per_atom": 24, "magnetic_order": "none"}, "notes_on_the_results": {"notes": ["The conductivity would be 9% higher without four-phonon scattering, and unchanged in the relaxation-time approximation.", "Our own correction for the longest sound waves, which phono3py's mesh samples poorly, gives 12% of the conductivity.", "The grains' walls are taken to scatter every phonon. The conductivity in grains includes 0.70 W/(m K) of tunnelling, which was calculated again with the walls' scattering added to the modes' widths. The values by axis within one grain include tunnelling.", "Tunnelling isn't calculated again for the mean values without four-phonon scattering and with one isotope of each element, but is held at 0.70 W/(m K).", "By the fitted force constants, the lowest optical mode at Γ is 85 cm⁻¹, with 83% of its kinetic energy on La; and the lowest mode of the waves that double the cell, at q = (0, 0, 1/2), is 63 cm⁻¹, moving the atoms mostly along a, with 58% of its kinetic energy on La, 20% on In and 14% on O. A mode can be low because its atoms are heavy, so these shares needn't show which atom is held most loosely.", "At 600 K its phonons are strongly damped. Heat then also shifts their frequencies, which is left out, and can change the value by a third or more.", "A separate calculation of its harmonic spectrum, by frozen waves, found no imaginary mode at its own wavevectors."]}, "run_times": {"this_property": ["Drawing of randomly displaced supercells: 2 s on 4 vCPUs (Intel Xeon).", "r²SCAN single point, 74 runs: from 6 s (80 atoms, 4 k-points) to 54 s (100 atoms, 6 k-points) on 16 vCPUs, summing to 21 min.", "r²SCAN DFPT permittivity and Born charges with their ground state (20 atoms, 36 k-points, further k-points of its own for the field's response): 23 s on 16 vCPUs (Intel Xeon).", "phono3py and FourPhonon, phonon Boltzmann transport with three-phonon scattering and randomly sampled four-phonon processes, after a fit of force constants to given forces (20 atoms, 405 three-phonon q-points): 5.6 min on 16 vCPUs (AMD EPYC).", "Together these used 7.2 vCPU-hours."]}}